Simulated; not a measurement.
{"fragment": "CH3C(CH)OH", "formula": "C3H5O", "face": "Ru(10-15)", "about": "Part of a network of reactions for the thermal atomic layer deposition of Ru on itself. The slab was cut from the crystal at rev-vdW-DF2's lattice (a = 2.711, c = 4.276 Å), and is 7.2 Å thick, with its lowest 50% of atoms held. It has narrow (0001) terraces, between steps of both close-packed sorts. In rev-vdW-DF2's tests of this slab with Cl, CO and an adatom, a finer k-mesh than the energies' moved an energy of adsorption by up to 0.01 eV (0.6%), a wider cell (where the site was the same) by 0.01 eV (0.6%), and more held layers by 0.13 eV (7.0%), where the percentages are of those energies' mean size.", "method": "Plane-wave PAW DFT. rev-vdW-DF2 made the structures and vibrations, from starts that learned potentials proposed, and r²SCAN+rVV10, optB88-vdW and RPBE are single points on those structures. optB88-vdW is close kin to rev-vdW-DF2, so their agreement shows little, and RPBE has no dispersion, so it binds large fragments too weakly. A star marks what is adsorbed. Each fragment is alone in its cell on a clean face, where a film that grows is crowded and rough. Energies are electronic, with no zero-point energy unless they say so. The slab is Ru80, with its lowest 40 atoms held, in a cell of 1.35 nm² by 25 Å, with a dipole correction. Its k-mesh is 2×2 shifted for structures and 3×3 for energies, which are extrapolated from a Gaussian smearing of 0.2 eV. Each energy had a search for lower electronic states. rev-vdW-DF2's also tested for a magnet, and the other methods have spin only where it found one. Free molecules and solids were relaxed in rev-vdW-DF2 too, in cells and meshes of their own, and each method has one cutoff for them and the slab. Atoms count as bonded within 1.22 times the sum of their covalent radii plus 0.1 Å, and hollows of different stacking aren't told apart. Wavenumbers are with the slab held still, so by the reduced mass the stretch of a bond to one of its atoms is too low, by up to about half where that atom is much the lighter.", "search": "The learned potential PET-MAD relaxed 112 starts, which were made by docking it at random sites. It then tried 64 changes to the lowest. Another learned potential relaxed 144 more starts. DFT relaxed 5 of the proposed structures.", "known_errors": ["Against 9 binding energies of H, O and small molecules on Ru, Rh and Ir, derived from measurements, the mean absolute error was 0.33 eV (29% of the mean size) in rev-vdW-DF2, 0.49 (43%) in r²SCAN+rVV10, 0.33 (29%) in optB88-vdW and 0.29 (25%) in RPBE. In rev-vdW-DF2, all of them were too strong. RPBE's error is mostly that of NH₃ and two alkanes, which it binds too weakly or not at all. In rev-vdW-DF2, 7 differences between them of over 0.2 eV (0.61 on average) were 25% off, and 100% had the right sign. So rev-vdW-DF2 missed our pass mark (0.2 eV and 25%, with differences under 50% off and 85% right in sign). Trends between faces are barely tested. No measured case had a halogen, a precursor or a large ligand, or was on Mo or a compound.", "A random 75 early fragments were searched again, about three times as hard and from another seed. In rev-vdW-DF2 that found a state over 0.1 eV lower (3% of a mean formation energy) in 6 of them, by at most 0.8 eV. The larger ones among them had had about 50 to 65 starts on PET-MAD, where later ones have 112."], "first_starts_that_became_something_else_on_PET-MAD": {"CH3C(C)OH* + H*": 2}, "formation_energy_eV": {"reaction": "3 CH4(g) + H2O(g) → CH3C(CH)OH* + 4.5 H2(g)", "rev-vdW-DF2": 1.87, "r²SCAN+rVV10": 2.02, "optB88-vdW": 1.89, "RPBE": 3.29, "range": "1.42 eV, 63% of their mean size (0.15 eV without RPBE)", "signs": "agree"}, "in_rev-vdW-DF2": {"bonded": "C to 2 Ru; C to 1 Ru; O to 1 Ru", "bonds_to_the_slab_Å": {"C1–Ru(s)": [2.02, 2.15], "C3–Ru(s)": [2.24], "O8–Ru(s)": [2.23]}, "own_bonds_Å": {"C1–H2": 1.1, "C1–C3": 1.41, "C3–C4": 1.5, "C4–H5": 1.1, "C4–H6": 1.1, "C4–H7": 1.1, "C3–O8": 1.45, "O8–H9": 0.98}, "bader_charge_e": -0.39, "bader_charges_e": {"C1": -0.34, "H2": 0.05, "C3": 0.28, "C4": 0.04, "H5": 0.01, "H6": 0.03, "H7": 0.02, "O8": -1.03, "H9": 0.56}, "work_function_eV": {"clean": 4.87, "with_it": 4.46}, "d_band_centre_of_the_bonded_atoms_when_clean_eV": -1.42, "largest_move_of_a_slab_atom_Å": 0.08, "wavenumbers_cm-1": "105 115 154 215 256 265 345 462 474 577 612 700 745 956 986 1011 1123 1135 1354 1385 1427 1435 2916 2972 2975 3032 3476", "poses_and_their_eV_above_it_on_the_structures_mesh": [["C to 2 Ru; C to 1 Ru; O to 1 Ru", 0.0], ["C to 2 Ru; C to 1 Ru; O to 1 Ru", 0.1], ["C to 3 Ru; H to 1 Ru; C to 1 Ru; O to 1 Ru", 0.2], ["C to 2 Ru", 0.22]], "structure_Å": "C1 0.00 0.00 1.59; H2 -0.88 -0.14 2.24; C3 1.17 -0.75 1.87; C4 1.38 -1.62 3.07; H5 2.10 -2.43 2.86; H6 0.43 -2.09 3.37; H7 1.76 -1.02 3.91; O8 2.39 -0.10 1.44; H9 3.13 -0.75 1.48; Ru(s) -0.24 1.29 0.04; Ru(s) 0.10 -1.51 0.06; Ru(s) 2.05 0.10 -0.75"}, "run_times": ["a search for a fragment's poses with the learned potential PET-MAD (89 atoms): 464 s on 16 vCPUs (AMD EPYC).", "relaxations with a learned potential, and not DFT (89 atoms): 23 s on one shared H100.", "rev-vdW-DF2 relaxation of a slab, 6 runs (80 to 89 atoms): 45 to 579 s each on 16 vCPUs (AMD EPYC).", "rev-vdW-DF2 single point on a slab, with a search for lower electronic states, 3 runs (80 to 89 atoms): 31 to 813 s each on 16 vCPUs (AMD EPYC).", "r²SCAN+rVV10 single point on a slab, with a search for lower electronic states, 2 runs (80 to 89 atoms): 170 to 232 s each on 16 vCPUs (AMD EPYC).", "optB88-vdW single point on a slab, with a search for lower electronic states, 2 runs (80 to 89 atoms): 45 to 136 s each on 16 vCPUs (AMD EPYC, Intel Xeon).", "RPBE single point on a slab, with a search for lower electronic states, 2 runs (80 to 89 atoms): 39 to 87 s each on 16 vCPUs (AMD EPYC).", "rev-vdW-DF2 force constants of an adsorbate by finite differences in the DFT code, 2 runs (89 atoms): 684 to 840 s each on 16 vCPUs (AMD EPYC, Intel Xeon)."]}